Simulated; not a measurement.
{"formula": "Ca2Fe9O13", "space_group": "C2/m", "property": "surface energy and work function", "of": {"face": "(0 0 1)", "terminations": ["O, with Fe at 0.29 Å beneath it as cut", "CaO, with O at 1.51 Å beneath it as cut"]}, "method": {"name": "r²SCAN on a slab", "program": "dft", "known_error": "In our r²SCAN tests on four faces of Fe and Ni, work functions were 0.25 to 1.0 eV too low, and Fe's mean surface energy matched measurement; other magnets' are untested."}, "notes": ["The slab was started in the crystal's magnetic order, and no other was tried at the face.", "The surface stress is rough: in our test on one face of a metal, it went from 0.8 to 1.9 N/m with the mesh and the thickness.", "The moments are sizes, for each element's outermost atoms, however deep those lie. Each is within a sphere whose radius is about 0.4 of its atom's shortest bond, so a change in that bond at the face changes the value by that alone.", "The cut breaks 19.9 Ca–O (2.35 to 2.90 Å) and 6.6 Fe–O (1.90 Å) bonds per nm², for the two new faces together.", "The slab's two sides differ, so its energy and stress are their means, and any pair of numbers is in the order of the terminations.", "The slab's atoms weren't shaken in DFT, so any distortion that orders the orbitals at the face may have been missed. In our tests with a U on six faces whose ions have a choice of orbitals, shaking lowered two surface energies, by 12 and 23%.", "The slab is bare and stoichiometric. A learned potential (PET-OMat) chose its cut and starting positions, from which r²SCAN relaxed it, with its middle held. A reconstruction may have been missed, and no other thickness was tried.", "The remaining notes are on the crystal's structure and ground state.", "Without a U, r²SCAN can turn an insulating oxide or halide with moments into a metal.", "r²SCAN can give a metal moments that are too large, or that the real one lacks, and can choose the wrong order.", "r²SCAN puts the magnetic metals Cr, Fe and Co too low in energy beside many of their compounds, so this crystal's energy above the hull may be too high."], "caution": "Some of these results are doubtful; see the notes after them.", "structure": {"cell": {"a": 10.167, "b": 2.963, "c": 16.841, "beta": 99.21}, "sites": [["Ca", "4i", 0.2819, 0, 0.2708], ["Fe", "2a", 0, 0, 0], ["Fe", "4i", 0.1476, 0, 0.5407], ["Fe", "4i", 0.2536, 0, 0.919], ["Fe", "4i", 0.4403, 0, 0.625], ["Fe", "4i", 0.4955, 0, 0.831], ["O", "2d", 0, 0.5, 0.5], ["O", "4i", 0.0849, 0, 0.6424], ["O", "4i", 0.1086, 0, 0.1127], ["O", "4i", 0.1333, 0, 0.8195], ["O", "4i", 0.1988, 0, 0.4278], ["O", "4i", 0.3681, 0, 0.0313], ["O", "4i", 0.39, 0, 0.7286]], "relaxed_in": "r²SCAN", "starting_structure": "a calculated one from the Materials Project", "slab": {"atoms": 48, "thickness_A": 33.2, "surface_cell": {"a": 2.96, "b": 5.3, "gamma": 106.2}}}, "values": {"mean_surface_energy_J_per_m2": 1.45, "work_function_eV": [4.46, 2.25], "mean_tensile_surface_stress_averaged_over_directions_N_per_m": -0.9, "outer_atoms_move_out_from_slab_middle_A": [{"O": -0.05}, {"Ca": -0.28, "O": -0.04}], "moment_within_spheres_of_topmost_atoms_μB": [{"Fe": 3.42}, {"Fe": 3.42}], "their_moment_within_spheres_in_the_crystal_μB": [{"Fe": 3.51}, {"Fe": 3.44}]}, "ground_state": {"method": "r²SCAN", "program": "dft", "energy_above_hull_meV_per_atom": 52, "magnetic_order": "antiferromagnetic"}, "notes_on_the_results": {"notes": ["Those differ slightly, which adds to the error of any difference between the runs, and can by itself fail a check.", "In r²SCAN+U (U = 2.5 eV on Fe) the crystal is a metal. Here it's relaxed and cut without the U, which our slabs keep only for closed shells, or for magnets with a clear gap. The slab's d or f electrons may still have settled in other orbitals than the crystal's, which isn't checked directly.", "Another cut of this face gives 1.56 J/m², as the mean of its two sides.", "Another cut of this face gives 1.34 J/m²."]}, "run_times": {"this_property": ["The learned potential PET-OMat, first guess at the structure, which DFT may not use (48 atoms): 13 s on 4 vCPUs (AMD EPYC).", "The learned potential PET-OMat, screening and relaxations of candidate slabs (at most 96 atoms, 1 face): 3.1 min on 16 vCPUs (AMD EPYC).", "r²SCAN relaxation in a fixed cell, 2 runs (spin-polarised, cell with vacuum): 5.9 min (48 atoms, 91 k-points, 7 steps) and 19 min (96 atoms, 49 k-points, 9 steps) on 16 vCPUs (AMD EPYC).", "r²SCAN single point, 5 runs (spin-polarised): from 3.8 min (48 atoms, 418 k-points) to 17 min (96 atoms, 114 k-points, cell with vacuum) on 16 vCPUs (AMD EPYC), summing to 42 min.", "r²SCAN single point (96 atoms, 110 k-points, spin-polarised, cell with vacuum): 15 min on 32 vCPUs (Intel Xeon).", "r²SCAN relaxation in a fixed cell (96 atoms, 52 k-points, spin-polarised, cell with vacuum, 15 steps): 4.2 h on 32 vCPUs (AMD EPYC).", "Together these used 161 vCPU-hours.", "These runs were for 3 cuts of its faces together."]}}